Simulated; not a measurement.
{"formula": "SnNb2O6", "space_group": "C2/c", "property": "the band gap as a Kohn–Sham gap plus an explicit derivative discontinuity", "method": {"name": "the GLLB-SC potential, starting from the crystal as relaxed in r²SCAN", "program": "GPAW 26.7.0", "run_in": "GLLB-SC", "in_general": "Kuisma and colleagues' potential (2010) models exact exchange, and jumps when an electron is added. It runs self-consistently on the ground state's structure, in any antiferromagnetic order, without spin–orbit coupling. Against measured gaps (Tran and Blaha's list, 2017), at measured cells, ours err by 0.35 eV without bias for 29 common s–p semiconductors. They average 0.8 eV too high for 19 wide-gap insulators, and 0.9 too low for four copper(I) compounds. GPAW gives the levels and the discontinuity, and our own scripts find the band edges. Any check in JDFTx uses pseudopotentials from an atomic solver of our own, since it can't read GPAW's files."}, "structure": {"cell": {"a": 17.168, "b": 4.892, "c": 5.586, "beta": 91.4}, "sites": [["Sn", "4e", 0, 0.2273, 0.25], ["Nb", "8f", 0.1699, 0.2407, 0.6749], ["O", "8f", 0.0729, 0.0804, 0.5931], ["O", "8f", 0.1435, 0.4605, 0.9267], ["O", "8f", 0.2192, 0.0607, 0.3508]], "relaxed_in": "r²SCAN", "starting_structure": "a measured one from the Crystallography Open Database"}, "values": {"band_gap_in_GLLB-SC_in_eV": 2.63, "excess_of_the_least_direct_gap_over_the_band_gap_in_GLLB-SC_in_eV": 0.12}, "notes_on_the_results": {"notes": ["Band gap in GLLB-SC, by GPAW, on the structure that r²SCAN gave: 2.63 eV, indirect, from the zone-boundary point k = (1, 0, 0) to a point near k = (0.99, 0.27, −0.16). The least direct gap is 2.75 eV, at a point near k = (0.98, 0.19, 0.07). Here k is in the reciprocal axes of the conventional cell.", "The Kohn–Sham levels lie 2.07 eV apart, and the derivative discontinuity raises the empty ones by 0.56 eV.", "Band gap in r²SCAN itself, by our DFT code in the ground state: 1.93 eV, indirect, from the zone-boundary point k = (1, 0, 0) to a point near k = (0.98, 0.27, −0.14)."]}, "run_times": {"this_calculation": ["GPAW, GLLB-SC ground state and band-edge search (18 atoms, 36 k-points): 6.5 min on 16 vCPUs (Intel Xeon)."]}}